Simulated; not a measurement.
{"material": "amorphous Al₀.₈Ta₀.₂O₁.₇ on Si", "family": "amorphous insulators on silicon, germanium and other cubic channels", "design": {"channel": "Si", "host": "Al", "guest": "Ta", "share": 0.2, "nitrogen": 0}, "what": "one periodic stack of amorphous Al₀.₈Ta₀.₂O₁.₇ and Si(001), with two interfaces", "formula": "Al40Ta10O101Si88", "method": "A stack is periodic, with two abrupt interfaces on Si(001), and has no native oxide, interlayer, hydrogen or fixed charge. The insulator has just enough extra anions to take the electrons of the faces' cut bonds. The insulator was melted and quenched between the faces by the learned potential PET-MAD, with every mass set to 25 u, under restraints that keep the channel whole, its back bonds free of anions, the anions apart and the film unpolarised. Then r²SCAN relaxed it for up to about eight steps at one k-point, with the channel's inner planes held, and lined up the two sides by the potentials at their atoms. The insulator's edges are medians over 6 cells of the glass alone, which PET-MAD quenched and r²SCAN relaxed. They are from PBE0 with 1/ε∞ of exact exchange, in one snapshot of PET-MAD's zero-point and 300 K vibrations. The channel's edges are HSE06's at r²SCAN's lattice, with the valence edge raised as spin–orbit coupling raises r²SCAN's. The code is our DFT code, but for the channel's lattice and spin–orbit shift and the glass's ε∞, which are VASP's.", "check_against_measurements": {"summary": "This method failed its check, against internal photoemission from one group on 12 channels and photoemission from seven groups on silicon. Between channels, a change in the insulator's conduction edge over the channel's valence edge was 0.68 eV off (root mean square), where 0.5 was allowed and predicting no change gives 0.70. A change of insulator was 0.69 eV off for electrons, against 0.64, and 0.87 for holes, against 0.92. Without silica, both were about twice as far off as predicting no change. Against internal photoemission, the conduction edges of insulators other than silica lay 0.5 eV too low on silicon, on average, and 0.5 eV too high on germanium. Barriers for holes were 0.7 eV too high on average, and Al₂O₃'s and HfO₂'s on silicon 0.9 to 2.3 eV too high. Nine of the alloy channels weren't compared, SiGe among them. The channel's gap, which the barrier for electrons subtracts, is unchecked, as are the density, the permittivity and the bonds.", "properties": {}}, "caveats": ["The potential feels no long-range field, and it sets where the ions near the interface end up, and so the interface's dipole. Melting eight pairs again in r²SCAN moved their mean barriers by up to 0.7 eV, and the standard errors leave that out.", "A stack has a gap if r²SCAN gives it over 0.3 eV at its one k-point. The others are averaged in, and the mean is unsound if they are the majority.", "By our own rule, a cell is partly crystallised if its cations' strongest Bragg peak is over half a perfect crystal's. Glassy ones have 0.15 to 0.4 of it, and some lie between.", "The hybrid's gaps of these glasses can miss those of real films by about 2 eV either way. Silica's is 9.9 eV against a measured 8.9 (Afanas'ev and Stesmans, 2000)."], "why_null": "On silicon, melts by this potential put the conduction edges of Al₂O₃, AlN and ZrO₂ 0.9 to 1.7 eV below those from internal photoemission, so such melts' barriers are left null where the cations are mostly Al or mostly Zr.", "against_photoemission": "This very pair wasn't compared. In the check's Al₂O₃ on Si, the insulator's conduction edge over the channel's valence edge is 1.37 eV below the median of 4 series of measurements (whose values span 0.6 eV), and the barrier for holes is 1.87 eV above the median of 6 series of measurements (whose values span 1.0 eV). This design may miss by another amount.", "this_stack": {"electron_barrier_ev": null, "hole_barrier_ev": null, "r2scan_gap_at_one_k_point_ev": 0.048}, "mean_of_all_stacks": {"electron_barrier_ev": null, "hole_barrier_ev": null, "percent_with_a_gap": 60.0}, "partly_crystallised": false, "strongest_bragg_peak_of_the_cations": 0.166, "mean_atom_of_the_channel_faces": {"bonds_to_insulator_anions": 2.0, "bonds_to_insulator_cations": 0.062, "bonds_along_the_face": 0.0, "share_with_under_four_bonds": 0.0}, "largest_force_left_ev_angstrom": 0.077, "quench_ps": 13.8, "structure_from_learned_potential": {"lattice_angstrom": [[10.88, 0.0, 0.0], [0.0, 10.88, 0.0], [0.0, 0.0, 33.112]], "sites_fractional": [["Si", 0.0076, 0.0329, 0.4041], ["Si", 0.2264, 0.2237, 0.4109], ["Si", 0.9782, 0.4875, 0.4195], ["Si", 0.2477, 0.7669, 0.4005], ["Si", 0.4681, 0.9697, 0.4139], ["Si", 0.7635, 0.2847, 0.4128], ["Si", 0.5304, 0.5173, 0.4156], ["Si", 0.7361, 0.7274, 0.4158], ["Si", 0.1224, 0.3803, 0.3746], ["Si", 0.3761, 0.1229, 0.3712], ["Si", 0.1149, 0.8868, 0.3637], ["Si", 0.3801, 0.6215, 0.3719], ["Si", 0.6277, 0.3855, 0.3687], ["Si", 0.8661, 0.1435, 0.368], ["Si", 0.6253, 0.8716, 0.3748], ["Si", 0.8766, 0.6241, 0.3727], ["Si", 0.0026, 0.2584, 0.3288], ["Si", 0.2536, 0.0044, 0.3269], ["Si", 0.9954, 0.7475, 0.3284], ["Si", 0.2504, 0.4989, 0.331], ["Si", 0.5018, 0.2513, 0.3303], ["Si", 0.7462, 0.0013, 0.331], ["Si", 0.5023, 0.7499, 0.3301], ["Si", 0.7545, 0.5049, 0.3282], ["Si", 0.125, 0.125, 0.2875], ["Si", 0.375, 0.375, 0.2875], ["Si", 0.125, 0.625, 0.2875], ["Si", 0.375, 0.875, 0.2875], ["Si", 0.625, 0.125, 0.2875], ["Si", 0.875, 0.375, 0.2875], ["Si", 0.625, 0.625, 0.2875], ["Si", 0.875, 0.875, 0.2875], ["Si", 0.0, 0.0, 0.2464], ["Si", 0.25, 0.25, 0.2464], ["Si", 0.0, 0.5, 0.2464], ["Si", 0.25, 0.75, 0.2464], ["Si", 0.5, 0.0, 0.2464], ["Si", 0.75, 0.25, 0.2464], ["Si", 0.5, 0.5, 0.2464], ["Si", 0.75, 0.75, 0.2464], ["Si", 0.125, 0.375, 0.2054], ["Si", 0.375, 0.125, 0.2054], ["Si", 0.125, 0.875, 0.2054], ["Si", 0.375, 0.625, 0.2054], ["Si", 0.625, 0.375, 0.2054], ["Si", 0.875, 0.125, 0.2054], ["Si", 0.625, 0.875, 0.2054], ["Si", 0.875, 0.625, 0.2054], ["Si", 0.0, 0.25, 0.1643], ["Si", 0.25, 0.0, 0.1643], ["Si", 0.0, 0.75, 0.1643], ["Si", 0.25, 0.5, 0.1643], ["Si", 0.5, 0.25, 0.1643], ["Si", 0.75, 0.0, 0.1643], ["Si", 0.5, 0.75, 0.1643], ["Si", 0.75, 0.5, 0.1643], ["Si", 0.125, 0.125, 0.1232], ["Si", 0.375, 0.375, 0.1232], ["Si", 0.125, 0.625, 0.1232], ["Si", 0.375, 0.875, 0.1232], ["Si", 0.625, 0.125, 0.1232], ["Si", 0.875, 0.375, 0.1232], ["Si", 0.625, 0.625, 0.1232], ["Si", 0.875, 0.875, 0.1232], ["Si", 0.0052, 0.9962, 0.0848], ["Si", 0.2485, 0.255, 0.0819], ["Si", 0.0027, 0.4991, 0.0803], ["Si", 0.2516, 0.7456, 0.0816], ["Si", 0.5002, 0.0046, 0.0814], ["Si", 0.7475, 0.2524, 0.0801], ["Si", 0.5017, 0.4961, 0.0802], ["Si", 0.7504, 0.7517, 0.0824], ["Si", 0.1319, 0.3794, 0.0373], ["Si", 0.3804, 0.1381, 0.041], ["Si", 0.1254, 0.8736, 0.0423], ["Si", 0.3673, 0.6145, 0.0396], ["Si", 0.6278, 0.3759, 0.0344], ["Si", 0.8854, 0.1233, 0.0455], ["Si", 0.6301, 0.8832, 0.0413], ["Si", 0.879, 0.6299, 0.0408], ["Si", 0.0234, 0.2239, 0.0017], ["Si", 0.2326, 0.0251, 0.007], ["Si", 0.9825, 0.7736, 0.9994], ["Si", 0.2646, 0.4763, 0.9851], ["Si", 0.4776, 0.2725, 0.992], ["Si", 0.7852, 0.9871, 0.0031], ["Si", 0.516, 0.7345, 0.0065], ["Si", 0.7362, 0.5357, 0.9973], ["O", 0.6409, 0.3397, 0.5307], ["O", 0.1858, 0.5418, 0.8013], ["O", 0.4974, 0.3645, 0.722], ["O", 0.2868, 0.2547, 0.4539], ["Al", 0.2295, 0.4324, 0.5456], ["Al", 0.2612, 0.2217, 0.8707], ["Al", 0.8965, 0.8848, 0.4771], ["O", 0.4132, 0.2954, 0.6573], ["O", 0.0497, 0.087, 0.5497], ["O", 0.1184, 0.1721, 0.8957], ["O", 0.1269, 0.6376, 0.8825], ["Al", 0.1675, 0.0298, 0.7061], ["O", 0.2159, 0.4362, 0.6709], ["Al", 0.8086, 0.3652, 0.8671], ["O", 0.8162, 0.0267, 0.6052], ["O", 0.2604, 0.0297, 0.5055], ["O", 0.1294, 0.1216, 0.9894], ["O", 0.7308, 0.769, 0.8971], ["Ta", 0.2608, 0.7731, 0.6071], ["O", 0.1557, 0.9291, 0.8936], ["O", 0.3717, 0.1113, 0.8933], ["O", 0.2973, 0.9648, 0.9664], ["Al", 0.3251, 0.2812, 0.6119], ["O", 0.4578, 0.5315, 0.654], ["Ta", 0.7349, 0.9433, 0.565], ["O", 0.3529, 0.4164, 0.5826], ["O", 0.8801, 0.8785, 0.9857], ["Al", 0.4836, 0.9919, 0.697], ["O", 0.7638, 0.9061, 0.7098], ["O", 0.2044, 0.2743, 0.534], ["O", 0.5158, 0.8308, 0.703], ["O", 0.3701, 0.55, 0.8618], ["O", 0.2659, 0.7188, 0.6659], ["O", 0.7772, 0.5381, 0.9501], ["O", 0.5752, 0.1027, 0.7253], ["Al", 0.4518, 0.5353, 0.5993], ["O", 0.1203, 0.1198, 0.4206], ["O", 0.5051, 0.4398, 0.4566], ["O", 0.028, 0.6566, 0.5374], ["O", 0.74, 0.1608, 0.6764], ["O", 0.2395, 0.5423, 0.5094], ["O", 0.2692, 0.179, 0.8216], ["Al", 0.5793, 0.1888, 0.9026], ["Al", 0.0895, 0.7909, 0.8659], ["Al", 0.6115, 0.537, 0.6712], ["O", 0.5086, 0.3129, 0.872], ["O", 0.61, 0.5226, 0.5884], ["Al", 0.1413, 0.8689, 0.7753], ["O", 0.0991, 0.6137, 0.7203], ["Al", 0.4636, 0.0312, 0.6056], ["Al", 0.9267, 0.8534, 0.7158], ["O", 0.1689, 0.2479, 0.6161], ["O", 0.0487, 0.9284, 0.6922], ["Al", 0.1285, 0.9529, 0.53], ["O", 0.4647, 0.2194, 0.5102], ["O", 0.0431, 0.8563, 0.4972], ["O", 0.5825, 0.0337, 0.566], ["Al", 0.8315, 0.1764, 0.9345], ["Al", 0.0719, 0.3306, 0.9124], ["Al", 0.5567, 0.214, 0.5565], ["O", 0.0222, 0.5473, 0.4619], ["Al", 0.139, 0.5853, 0.6668], ["Al", 0.1414, 0.1419, 0.7963], ["O", 0.8394, 0.1098, 0.7592], ["O", 0.3711, 0.3736, 0.977], ["O", 0.34, 0.8733, 0.4235], ["O", 0.7687, 0.9469, 0.8231], ["Al", 0.7491, 0.3873, 0.5685], ["O", 0.4723, 0.7781, 0.9626], ["O", 0.9227, 0.9913, 0.4407], ["Al", 0.4179, 0.6816, 0.9245], ["Al", 0.8978, 0.9942, 0.7958], ["O", 0.0885, 0.4336, 0.5729], ["O", 0.6794, 0.2427, 0.4508], ["O", 0.1317, 0.448, 0.9513], ["O", 0.8822, 0.463, 0.7508], ["O", 0.8854, 0.062, 0.9008], ["Al", 0.3433, 0.8004, 0.7049], ["O", 0.2058, 0.3759, 0.8781], ["O", 0.3217, 0.9651, 0.6981], ["O", 0.256, 0.7726, 0.7492], ["O", 0.4797, 0.9847, 0.4632], ["O", 0.9618, 0.2549, 0.9562], ["O", 0.1691, 0.0242, 0.7599], ["O", 0.379, 0.81, 0.8932], ["Ta", 0.7699, 0.9281, 0.8791], ["Al", 0.5114, 0.5074, 0.7514], ["Al", 0.6876, 0.7501, 0.7015], ["O", 0.3814, 0.8992, 0.6143], ["Ta", 0.5246, 0.4765, 0.8582], ["O", 0.1655, 0.1849, 0.6927], ["O", 0.5212, 0.0763, 0.6531], ["Al", 0.3049, 0.1886, 0.5007], ["O", 0.1655, 0.7044, 0.4347], ["Ta", 0.063, 0.3049, 0.6687], ["O", 0.5396, 0.4914, 0.8016], ["O", 0.9508, 0.8712, 0.8706], ["Ta", 0.1336, 0.6687, 0.4918], ["O", 0.843, 0.5329, 0.5863], ["O", 0.9509, 0.3911, 0.8864], ["O", 0.0448, 0.7128, 0.9596], ["O", 0.9442, 0.2718, 0.7067], ["O", 0.6217, 0.6313, 0.998], ["Al", 0.0316, 0.0375, 0.8785], ["O", 0.8596, 0.7022, 0.7093], ["O", 0.2907, 0.5997, 0.9486], ["O", 0.6131, 0.6012, 0.7212], ["O", 0.1618, 0.8133, 0.8217], ["O", 0.1078, 0.6473, 0.6174], ["Al", 0.5716, 0.316, 0.4815], ["O", 0.8115, 0.9571, 0.5173], ["Al", 0.3689, 0.4357, 0.6888], ["O", 0.0184, 0.0654, 0.8242], ["O", 0.2699, 0.7874, 0.502], ["O", 0.9939, 0.4844, 0.6693], ["O", 0.3586, 0.5444, 0.7327], ["Al", 0.7068, 0.612, 0.9095], ["O", 0.6676, 0.3864, 0.6685], ["Ta", 0.3174, 0.9573, 0.9112], ["O", 0.6891, 0.6676, 0.6518], ["O", 0.6796, 0.2535, 0.5987], ["O", 0.3651, 0.6617, 0.5832], ["Al", 0.1296, 0.6041, 0.9345], ["O", 0.6275, 0.628, 0.4274], ["O", 0.8012, 0.7727, 0.4569], ["Al", 0.7986, 0.1751, 0.6262], ["O", 0.1644, 0.871, 0.575], ["O", 0.733, 0.2617, 0.9026], ["Al", 0.9434, 0.5615, 0.7152], ["Al", 0.2132, 0.5204, 0.8516], ["O", 0.8719, 0.3811, 0.4281], ["O", 0.636, 0.0343, 0.8905], ["O", 0.9716, 0.875, 0.7671], ["Al", 0.0069, 0.5715, 0.5803], ["O", 0.4168, 0.1742, 0.5865], ["O", 0.5436, 0.5911, 0.9079], ["Ta", 0.0433, 0.2459, 0.5693], ["Ta", 0.9015, 0.2986, 0.767], ["Al", 0.2218, 0.6091, 0.7571], ["O", 0.8868, 0.3008, 0.5545], ["O", 0.9494, 0.2402, 0.6261], ["Al", 0.7383, 0.0645, 0.7201], ["O", 0.0606, 0.2734, 0.78], ["O", 0.7093, 0.4996, 0.8682], ["O", 0.7181, 0.7788, 0.5771], ["O", 0.8173, 0.3093, 0.8162], ["Ta", 0.5717, 0.2492, 0.6816], ["Al", 0.3409, 0.91, 0.4786], ["O", 0.7509, 0.0819, 0.9674], ["O", 0.5271, 0.2073, 0.9521], ["Al", 0.722, 0.6348, 0.5999]]}, "structure_after_r2scan": {"lattice_angstrom": [[10.88, 0.0, 0.0], [0.0, 10.88, 0.0], [0.0, 0.0, 33.112]], "sites_fractional": [["Si", 0.0084, 0.0287, 0.4065], ["Si", 0.2276, 0.2201, 0.4108], ["Si", 0.9731, 0.4808, 0.4166], ["Si", 0.2488, 0.7568, 0.4017], ["Si", 0.4678, 0.9625, 0.4144], ["Si", 0.762, 0.2776, 0.4117], ["Si", 0.5309, 0.5108, 0.4151], ["Si", 0.7321, 0.7229, 0.4138], ["Si", 0.1226, 0.3764, 0.3746], ["Si", 0.3758, 0.1181, 0.3716], ["Si", 0.1137, 0.8796, 0.3662], ["Si", 0.3809, 0.6157, 0.3718], ["Si", 0.6268, 0.3799, 0.3681], ["Si", 0.867, 0.136, 0.3687], ["Si", 0.6231, 0.8686, 0.374], ["Si", 0.8737, 0.6206, 0.3717], ["Si", 0.0006, 0.255, 0.3292], ["Si", 0.2501, 0.9997, 0.3279], ["Si", 0.9943, 0.7457, 0.3284], ["Si", 0.2488, 0.497, 0.3307], ["Si", 0.4997, 0.2479, 0.3299], ["Si", 0.7456, 0.9991, 0.3306], ["Si", 0.5, 0.747, 0.3298], ["Si", 0.7519, 0.5017, 0.3278], ["Si", 0.125, 0.125, 0.2875], ["Si", 0.375, 0.375, 0.2875], ["Si", 0.125, 0.625, 0.2875], ["Si", 0.375, 0.875, 0.2875], ["Si", 0.625, 0.125, 0.2875], ["Si", 0.875, 0.375, 0.2875], ["Si", 0.625, 0.625, 0.2875], ["Si", 0.875, 0.875, 0.2875], ["Si", 0.0, 0.0, 0.2464], ["Si", 0.25, 0.25, 0.2464], ["Si", 0.0, 0.5, 0.2464], ["Si", 0.25, 0.75, 0.2464], ["Si", 0.5, 0.0, 0.2464], ["Si", 0.75, 0.25, 0.2464], ["Si", 0.5, 0.5, 0.2464], ["Si", 0.75, 0.75, 0.2464], ["Si", 0.125, 0.375, 0.2054], ["Si", 0.375, 0.125, 0.2054], ["Si", 0.125, 0.875, 0.2054], ["Si", 0.375, 0.625, 0.2054], ["Si", 0.625, 0.375, 0.2054], ["Si", 0.875, 0.125, 0.2054], ["Si", 0.625, 0.875, 0.2054], ["Si", 0.875, 0.625, 0.2054], ["Si", 0.0, 0.25, 0.1643], ["Si", 0.25, 0.0, 0.1643], ["Si", 0.0, 0.75, 0.1643], ["Si", 0.25, 0.5, 0.1643], ["Si", 0.5, 0.25, 0.1643], ["Si", 0.75, 0.0, 0.1643], ["Si", 0.5, 0.75, 0.1643], ["Si", 0.75, 0.5, 0.1643], ["Si", 0.125, 0.125, 0.1232], ["Si", 0.375, 0.375, 0.1232], ["Si", 0.125, 0.625, 0.1232], ["Si", 0.375, 0.875, 0.1232], ["Si", 0.625, 0.125, 0.1232], ["Si", 0.875, 0.375, 0.1232], ["Si", 0.625, 0.625, 0.1232], ["Si", 0.875, 0.875, 0.1232], ["Si", 0.0045, 0.9963, 0.0846], ["Si", 0.2454, 0.2575, 0.0809], ["Si", 0.0022, 0.4992, 0.0798], ["Si", 0.2506, 0.7478, 0.082], ["Si", 0.4996, 0.0029, 0.0814], ["Si", 0.7499, 0.2505, 0.0806], ["Si", 0.5073, 0.4927, 0.0815], ["Si", 0.7472, 0.7518, 0.082], ["Si", 0.1259, 0.3815, 0.0335], ["Si", 0.3765, 0.1342, 0.0416], ["Si", 0.1222, 0.8717, 0.0418], ["Si", 0.3814, 0.6228, 0.0435], ["Si", 0.6301, 0.3714, 0.0347], ["Si", 0.884, 0.1216, 0.0448], ["Si", 0.6245, 0.8799, 0.0395], ["Si", 0.874, 0.6275, 0.0409], ["Si", 0.0172, 0.22, 0.9989], ["Si", 0.2279, 0.024, 0.0068], ["Si", 0.9782, 0.7691, 0.0], ["Si", 0.2905, 0.489, 0.9968], ["Si", 0.4782, 0.2656, 0.9947], ["Si", 0.782, 0.9816, 0.0038], ["Si", 0.5151, 0.7324, 0.0019], ["Si", 0.7328, 0.5316, 0.9972], ["O", 0.6445, 0.3231, 0.5298], ["O", 0.1875, 0.5192, 0.8053], ["O", 0.4812, 0.3426, 0.724], ["O", 0.288, 0.2513, 0.454], ["Al", 0.2199, 0.4179, 0.547], ["Al", 0.2497, 0.197, 0.8716], ["Al", 0.8907, 0.8776, 0.4777], ["O", 0.3955, 0.2678, 0.6606], ["O", 0.0618, 0.0573, 0.5489], ["O", 0.1069, 0.1494, 0.8957], ["O", 0.1191, 0.618, 0.8864], ["Al", 0.1537, 0.9991, 0.7074], ["O", 0.2004, 0.4089, 0.6728], ["Al", 0.7838, 0.3313, 0.8635], ["O", 0.8114, 0.9972, 0.608], ["O", 0.2618, 0.0207, 0.5043], ["O", 0.1283, 0.1218, 0.988], ["O", 0.723, 0.743, 0.8976], ["Ta", 0.2397, 0.7547, 0.6102], ["O", 0.1552, 0.9115, 0.8958], ["O", 0.3686, 0.0879, 0.8936], ["O", 0.293, 0.9562, 0.9675], ["Al", 0.3212, 0.2587, 0.6128], ["O", 0.4398, 0.5068, 0.6562], ["Ta", 0.7305, 0.9167, 0.5672], ["O", 0.3397, 0.3968, 0.5845], ["O", 0.8773, 0.8749, 0.9853], ["Al", 0.4691, 0.9593, 0.6972], ["O", 0.7498, 0.8729, 0.71], ["O", 0.2017, 0.259, 0.5332], ["O", 0.4997, 0.7979, 0.7035], ["O", 0.3568, 0.54, 0.8734], ["O", 0.2468, 0.6931, 0.6682], ["O", 0.7765, 0.5139, 0.9504], ["O", 0.562, 0.0665, 0.7257], ["Al", 0.431, 0.5201, 0.602], ["O", 0.1217, 0.1172, 0.421], ["O", 0.5073, 0.4322, 0.4561], ["O", 0.0132, 0.6292, 0.5382], ["O", 0.7267, 0.1305, 0.6765], ["O", 0.2289, 0.5318, 0.5116], ["O", 0.2545, 0.1491, 0.8228], ["Al", 0.5553, 0.1628, 0.9036], ["Al", 0.0838, 0.7712, 0.8709], ["Al", 0.5965, 0.5061, 0.671], ["O", 0.4894, 0.2937, 0.8724], ["O", 0.584, 0.514, 0.5907], ["Al", 0.1254, 0.8427, 0.7775], ["O", 0.0846, 0.5807, 0.7232], ["Al", 0.4547, 0.0091, 0.6051], ["Al", 0.9133, 0.822, 0.717], ["O", 0.1663, 0.2189, 0.616], ["O", 0.0365, 0.8953, 0.6934], ["Al", 0.1404, 0.9171, 0.5279], ["O", 0.4649, 0.2078, 0.51], ["O", 0.0333, 0.8307, 0.4974], ["O", 0.5767, 0.0056, 0.5672], ["Al", 0.8139, 0.1597, 0.9332], ["Al", 0.0513, 0.3102, 0.9089], ["Al", 0.5582, 0.1965, 0.5559], ["O", 0.0136, 0.5433, 0.4597], ["Al", 0.1228, 0.5584, 0.6689], ["Al", 0.1248, 0.1141, 0.7982], ["O", 0.8258, 0.0761, 0.7586], ["O", 0.3836, 0.3796, 0.9826], ["O", 0.3401, 0.865, 0.4244], ["O", 0.7593, 0.9184, 0.8258], ["Al", 0.7662, 0.3486, 0.564], ["O", 0.4494, 0.7597, 0.9588], ["O", 0.9304, 0.9924, 0.4454], ["Al", 0.3986, 0.6498, 0.9207], ["Al", 0.8841, 0.9659, 0.797], ["O", 0.0814, 0.41, 0.5748], ["O", 0.678, 0.2331, 0.4495], ["O", 0.0797, 0.4252, 0.9446], ["O", 0.8659, 0.4315, 0.7515], ["O", 0.8702, 0.0454, 0.9001], ["Al", 0.329, 0.7691, 0.7074], ["O", 0.196, 0.3515, 0.8771], ["O", 0.3076, 0.934, 0.7001], ["O", 0.2385, 0.7464, 0.7513], ["O", 0.4827, 0.9724, 0.4639], ["O", 0.9444, 0.233, 0.9547], ["O", 0.1516, 0.9974, 0.7611], ["O", 0.3667, 0.7843, 0.89], ["Ta", 0.7594, 0.9052, 0.8818], ["Al", 0.4947, 0.4847, 0.7531], ["Al", 0.6758, 0.7158, 0.7023], ["O", 0.3618, 0.8821, 0.6133], ["Ta", 0.5101, 0.4576, 0.8613], ["O", 0.1491, 0.1527, 0.6918], ["O", 0.5047, 0.0477, 0.6539], ["Al", 0.3055, 0.1777, 0.4995], ["O", 0.18, 0.6899, 0.4381], ["Ta", 0.0515, 0.2769, 0.6684], ["O", 0.5105, 0.4807, 0.8047], ["O", 0.9448, 0.8517, 0.8771], ["Ta", 0.1177, 0.6522, 0.4924], ["O", 0.8294, 0.4976, 0.5853], ["O", 0.9313, 0.343, 0.8774], ["O", 0.0401, 0.7024, 0.9612], ["O", 0.9313, 0.243, 0.7061], ["O", 0.6246, 0.6347, 0.991], ["Al", 0.0205, 0.014, 0.8811], ["O", 0.8467, 0.6711, 0.7115], ["O", 0.2739, 0.5763, 0.9539], ["O", 0.6005, 0.5708, 0.7218], ["O", 0.1419, 0.7886, 0.8241], ["O", 0.0864, 0.6228, 0.6201], ["Al", 0.5713, 0.3059, 0.4808], ["O", 0.8063, 0.9386, 0.5195], ["Al", 0.3542, 0.4092, 0.6909], ["O", 0.004, 0.0357, 0.8256], ["O", 0.2556, 0.7927, 0.5067], ["O", 0.979, 0.4563, 0.6705], ["O", 0.3429, 0.5235, 0.7336], ["Al", 0.7001, 0.5867, 0.9108], ["O", 0.6502, 0.3542, 0.6678], ["Ta", 0.3193, 0.9309, 0.913], ["O", 0.6804, 0.6357, 0.6531], ["O", 0.6902, 0.2253, 0.5944], ["O", 0.3393, 0.642, 0.5855], ["Al", 0.1105, 0.5762, 0.9389], ["O", 0.6257, 0.623, 0.427], ["O", 0.7979, 0.7708, 0.4544], ["Al", 0.793, 0.1465, 0.6277], ["O", 0.1402, 0.8433, 0.577], ["O", 0.7092, 0.2359, 0.9007], ["Al", 0.9286, 0.5304, 0.7167], ["Al", 0.2044, 0.5021, 0.8563], ["O", 0.8686, 0.3754, 0.4274], ["O", 0.6203, 0.0072, 0.8927], ["O", 0.956, 0.8459, 0.7682], ["Al", 0.9946, 0.5446, 0.5814], ["O", 0.4203, 0.1586, 0.5869], ["O", 0.5384, 0.5671, 0.9107], ["Ta", 0.0499, 0.2145, 0.5678], ["Ta", 0.8823, 0.2661, 0.7662], ["Al", 0.2081, 0.5834, 0.7597], ["O", 0.8985, 0.2682, 0.5483], ["O", 0.9434, 0.2131, 0.6246], ["Al", 0.7234, 0.0314, 0.7196], ["O", 0.0405, 0.2431, 0.7811], ["O", 0.6937, 0.4731, 0.8681], ["O", 0.7201, 0.7519, 0.5794], ["O", 0.7835, 0.2757, 0.8123], ["Ta", 0.556, 0.2193, 0.6845], ["Al", 0.3424, 0.8999, 0.4792], ["O", 0.736, 0.0681, 0.9674], ["O", 0.5127, 0.1978, 0.9533], ["Al", 0.7093, 0.6049, 0.6002]]}, "definitions": "The barrier for holes is the channel's valence edge less the insulator's, and that for electrons is the insulator's conduction edge less the channel's. By our own rule, the glass's valence edge passes over one filled level for every 20 anions, which in oxides usually puts it 0.2 to 0.7 eV under the highest, and with nitrogen can put it further. Its conduction edge passes over up to as many empty levels that are spread over fewer than ten atoms.", "run_times": ["r²SCAN and HSE06 on the channel's crystal in our DFT code (8 atoms): 26 s on 16 vCPUs (Intel Xeon).", "melt, quench and vibrations of the glass with PET-MAD, 6 runs (119 atoms): 1,177 to 2,408 s each on 4 vCPUs (AMD EPYC, Intel Xeon).", "r²SCAN relaxation of the glass in our DFT code, 6 runs (119 atoms): 113 to 443 s each on 16 vCPUs (AMD EPYC, Intel Xeon).", "levels of the glass in our DFT code, once with HSE06 and twice with dielectric-dependent PBE0, 6 runs (119 atoms): 193 to 352 s each on 16 vCPUs (AMD EPYC, Intel Xeon).", "melt and quench of the insulator on the channel with PET-MAD, 10 runs (239 atoms): 694 to 1,886 s each on 16 vCPUs (AMD EPYC, Intel Xeon).", "r²SCAN relaxation of the stack in our DFT code, 10 runs (239 atoms): 108 to 415 s each on 16 vCPUs (AMD EPYC, Intel Xeon)."]}